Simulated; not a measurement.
{"formula": "USi3", "space_group": "Pm-3m", "property": "relaxed structure and ground state", "method": {"name": "SCAN", "program": "VASP 6.6.1", "in_general": "The crystal is relaxed with density functional theory in VASP, a plane-wave PAW code, using SCAN, a meta-GGA functional, with spin. DFT starts from a learned potential's guess (PET-MAD or PET-OMat) where that lies near the starting structure, and from the starting structure too where the guess goes far. A few collinear magnetic orders are tried wherever a moment survives, and the relaxation keeps the starting symmetry unless such an order lowers it. All this is at 0 K, for perfectly ordered crystals, without zero-point energy, spin–orbit coupling, a Hubbard U or long-range dispersion forces. VASP gives the energies, forces and stresses, and our own optimiser moves the atoms and the cell, with the stress corrected for the finite cutoff.", "caveats": ["Spin–orbit coupling, which is left out, splits the 5f bands of uranium, and DFT can miss strong correlation in them, so the real states at the Fermi level may be quite different.", "In our first four compounds of uranium, SCAN in VASP lay unusually far from r²SCAN, by 0.6 to 0.9 eV per U and 3 to 5% in volume. We haven't checked whether that comes from the functional or from its PAW file, which was made for PBE."]}, "notes": ["Uranium has no stable isotope, so this crystal is radioactive."], "structure": {"cell": {"a": 3.975}, "sites": [["U", "1a", 0, 0, 0], ["Si", "3c", 0, 0.5, 0.5]], "relaxed_in": "SCAN", "starting_structure": "a measured one from the Crystallography Open Database", "before_relaxation": {"space_group": "Pm-3m", "cell": {"a": 4.036}, "sites": [["U", "1a", 0, 0, 0], ["Si", "3c", 0, 0.5, 0.5]]}}, "values": {"volume_Å3_per_atom": 15.71, "density_g_per_cm3": 8.52, "formation_energy_eV_per_atom": -0.206, "band_gap_eV": 0.0, "magnetic_order": "none"}, "measured": ["Measured at an unlisted temperature: a = 4.036 Å (Fiz.-Khim. Splavov Tugoplavkikh Soedin. Toriem Uranom, page 123, 1972; COD 1539619). The relaxed volume is 4.5% smaller."], "notes_on_the_results": {"notes": ["Relaxed USi₃: space group Pm-3m, 4 atoms in the primitive cell, 15.71 Å³ per atom, 8.52 g/cm³", "Neighbours: U has 12 Si at 2.81 Å [cuboctahedron]. Si has 4 U at 2.81 Å and 8 Si at 2.81 Å [cuboctahedron]. The shortest U–U distance is 3.98 Å.", "Formation energy: −0.206 eV per atom, from α-U (space group Cmcm) and Si (space group Fd-3m).", "Magnetism: no moments survive from a start with parallel spins. The first, coarse run had moments, which died in the relaxation.", "Band gap (SCAN): none, so it is a metal. The density of states at the Fermi level, averaged over about 0.1 eV, is 0.75 per eV per atom. Spin–orbit coupling, which is left out, splits the 5f bands of uranium, and DFT can miss strong correlation in them, so the real states at the Fermi level may be quite different."]}, "run_times": {"this_calculation": ["VASP, SCAN single point (4 atoms, 5×5×5 k-mesh, spin-polarised, light settings): 7.2 min on 4 vCPUs (Intel Xeon).", "The learned potential PET-OMat, finite-difference Hessian to precondition DFT's relaxation, 3 runs (4 atoms): 7 to 11 s each on 4 vCPUs (Intel Xeon), summing to 27 s.", "VASP, SCAN relaxation, 3 runs (4 atoms, 3 steps): from 1.9 min (2,048 k-points) to 22 min (500 k-points, spin-polarised) on 4 vCPUs (Intel Xeon), summing to 35 min.", "VASP, SCAN single point with band energies (4 atoms, 686 k-points, bands at 100 k-points): 50 s on 4 vCPUs (Intel Xeon).", "Together these used 2.9 vCPU-hours."]}}